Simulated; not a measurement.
{"formula": "NaLaGa4", "space_group": "P-6m2", "property": "Bader charges", "method": {"name": "r²SCAN, with Bader's analysis of the density", "program": "our DFT code", "known_error": "In our tests on over 100 crystals, our DFT code's and VASP's mean charges of an element differed by 0.01 e in the median, and by about 0.3 e at most, in perchlorates, where our DFT code's match a calculation with all the electrons."}, "notes": ["Sites are numbered by element in the order of the structure's list, and are given only where an element's atoms differ by 0.05 e or more.", "A Bader charge is not an oxidation state: in a salt it's usually smaller, and in an alloy it also counts how the atoms share the space.", "Our own script averages the atoms' charges, and gives any maximum of the density on a bond between two like atoms of a non-metal or metalloid to those atoms.", "Electrons between the atoms, as in an electride, count as an atom's unless the density has a maximum there."], "structure": {"cell": {"a": 4.47, "c": 7.347}, "sites": [["Na", "1a", 0, 0, 0], ["La", "1b", 0, 0, 0.5], ["Ga", "2h", "1/3", "2/3", 0.1907], ["Ga", "2i", "2/3", "1/3", 0.2711]], "relaxed_in": "r²SCAN", "starting_structure": "a calculated one from the Alexandria database"}, "values": {"mean_charges_e": {"Na": 0.8, "La": 1.35, "Ga": -0.54}, "charges_of_unlike_sites_e": {"Ga1": -0.48, "Ga2": -0.59}, "mean_basin_volumes_Å3": {"Na": 8.5, "La": 23.4, "Ga": 23.8}}, "ground_state": {"method": "r²SCAN", "program": "our DFT code", "energy_above_hull_meV_per_atom": 5, "magnetic_order": "none"}, "run_times": {"this_property": ["Our DFT code, r²SCAN single point with Bader charges (6 atoms, 847 k-points): 26 s on 4 vCPUs (Intel Xeon)."]}}